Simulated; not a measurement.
{"title": "CF₃I breaking its C–I bond, on bare monoclinic ZrO₂(-111)", "sort": "an etchant's dissociation", "process": "chemical etching, by neutral molecules or atoms in a vacuum, with no ions, light or solvent", "equation": "the surface + CF₃I(g) → CF₃ (on 1 O and 1 Zr) + I (on 2 Zr)", "notation": "A star marks an atom that is bound to the rest of the solid, a dot a dangling bond, and (g) one molecule or atom in the gas.", "surface": "bare monoclinic ZrO₂(-111).", "molecules": ["CF₃I, trifluoroiodomethane"], "series": [{"series": "A molecule breaks one of its bonds on a bare surface (the surface: bare monoclinic ZrO₂(-111))", "what_changes": "the etchant", "here": "CF₃I"}, {"series": "A molecule breaks one of its bonds on a bare surface (the etchant: CF₃I)", "what_changes": "the surface and its site", "here": "bare monoclinic ZrO₂(-111)"}], "method": {"slab": "The slab was cut from the bulk crystal, with 3 trilayers, of which the lowest is held. Its back is bare and relaxed. For this record DFT relaxed all but the 36 held atoms of the slab's 108 (Zr₃₆O₇₂), in a periodic cell of 11.97 by 12.18 Å at 114° (1.33 nm²) that is 25 Å high. The cell's sides and the held atoms' places were set beforehand, with our DFT code, another plane-wave PAW code.", "dft": "Plane-wave PAW DFT in VASP 6.6.1, with a cutoff of 500 eV, the Γ point alone, Gaussian smearing of 0.01 eV and a dipole correction. Each gas is one molecule in a box, at the same cutoff. The PAW datasets are VASP's C_GW_new, F_GW_new, I, O_GW_new and Zr_sv_GW, whose projectors are applied in real space on slabs. Structures were converged on r²SCAN+rVV10's own forces, to 0.03 eV/Å unless a doubt says otherwise, by our optimiser, in which a learned potential only chooses the next point. Each energy is then a single point from a fresh start, with its total moment held at a whole number. Where a closed shell on a slab had orbitals that polarise easily, or a narrow gap, a start with opposed moments was tried too, and a triplet if that won, if the gap was narrow or, in r²SCAN+rVV10, if one atom had filled and empty levels close together. A molecule with a small gap was tried at other total moments. Other methods began from r²SCAN+rVV10's moments, and on a slab kept an open shell's total. The lowest state is given, and that search can miss a lower one. The values in HSE06-D3(BJ), rev-vdW-DF2 and RPBE are such single points on r²SCAN+rVV10's structures, and not those methods' own minima or saddles. RPBE has no dispersion term, so can put a state that dispersion binds, as it does a large adsorbed molecule, far too high. Short launches in RPBE start each run, seed its spins, and print the charges of r²SCAN+rVV10's orbitals, which they then hold still. Their energies and forces, of which VASP can warn, aren't used. HSE06's exact exchange is on VASP's coarser grid (PRECFOCK = Fast), which by an estimate puts about 1% of such cases off by 0.02 to 0.05 eV, or over 10% of a small value.", "search": "Paths were searched with the potential PET-MAD (PET-MAD-S 1.6, learned from r²SCAN without spin), with D3(BJ) added. From 15 choices of reacting atoms it relaxed 112 poses with the bonds half made, tried to climb from 18 of them to saddles, and drove the bonds from 10 other starts, and found 14 paths, repeats included. 3 of the lowest paths were then tried in DFT. The record gives one that runs downhill from the gas if there is one, and otherwise the lowest, preferring those without side reactions. Each saddle has a negative curvature in DFT, and was followed down on both sides. A lower path, or another reaction altogether, may exist. Any barrier between the gas and the path's start wasn't searched for in DFT. Beside those counts, a second search from 35 new starts, with another learned potential, offered DFT no further path. The lowest product was sought from poses of the whole gas, and then by 207 relaxations in another learned potential, with the fragments set down at random sites or as in like cases' products. DFT relaxed 4 of the forms that those searches gave. The times that are listed leave out those searches' runs on the potentials.", "zero_point_terms": "They are harmonic, from the vibrations of 15 atoms at and around the reacting bonds, with all the others held. DFT's are from central differences of 0.03 Å, which soften the turning of an X–H, so that a free H₂'s or HF's reads up to about 200i cm⁻¹. "}, "known_errors": ["This sort of step hasn't been checked against measurements. Where 17 saddles from the same search were set against experiments, mostly for small molecules on silicon and metals, r²SCAN+rVV10's energy from the gas was off by 0.38 eV on average (70% of their mean size), and too low in 16. These checks, and any counts of repeated searches, are from calculations in our DFT code, another code. The quickest 26 of 28 steps that were searched afresh in both codes had the same sort of outcome, though in one a search found only a part of the path. Their r²SCAN+rVV10 barriers and other energies differed by a mean 0.018 eV (under 2%), and by at most 0.05 eV but for two reaction energies (0.13 and 0.28 eV), whose searches probably found different products. The other 2 weren't compared.", "In a random 44 steps with a whole barrier, a harder search from another seed moved that by a mean 0.04 eV (3%), and lowered no highest saddle by over 0.05 eV, but in two it found only a barrier 0.3 or 0.5 eV (5 or 48%) higher. Of eight with a partial or stray path, it lowered one by 1.05 eV (75% of those barriers' mean). Of 11 with no barrier, it gave a saddle in one. ", "Energies are electronic ones, extrapolated to no smearing, with no zero-point, thermal or entropy terms and no spin–orbit coupling. They hold for this slab and coverage, and the slab's size wasn't varied for this case.", "The usual search tries only some starts, at nearby pairs of sites, so for a dissociation it can miss a much easier route, such as an attack from another side or by a farther atom."], "reacting_bonds": {"mechanism_searched": "One C–I bond parts. The halves were drawn towards open atoms of the surface, but are free to end anywhere, or to part further.", "site_and_mechanism": "with I drawn to Zr and C to O", "bonds_to_break": ["I113–C109"], "pairs_that_the_search_drew_together": ["Zr88–I113", "O106–C109"]}, "outcome": "One saddle was found on the path. The lowest product found with no other bond of the gas parted is another form of CF₃ (on 1 O and 1 Zr) + I (on 2 Zr).", "values": [{"quantity": "barrier", "definition": "The energy of the saddle less that of the adsorbed complex. The path itself starts 0.12 eV above the latter, and no barrier between those two was calculated.", "eV": {"r²SCAN+rVV10": 1.84, "HSE06-D3(BJ)": 2.06, "rev-vdW-DF2": 1.76, "RPBE": 2.02}, "agreement": "The slab's 3 methods with dispersion span 0.30 eV, or 16% of r²SCAN+rVV10's value.", "zero_point_term_to_add_eV": {"r²SCAN+rVV10": -0.03}}, {"quantity": "saddle's energy from the gas", "definition": "The energy of the saddle less that of the reactants apart. It's negative where the saddle lies below the gas's level.", "eV": {"r²SCAN+rVV10": 1.14, "HSE06-D3(BJ)": 1.3, "rev-vdW-DF2": 1.18, "RPBE": 2.32}, "agreement": "The slab's 3 methods with dispersion agree on the sign, and span 0.16 eV, or 14% of r²SCAN+rVV10's value. RPBE, without dispersion, has the same sign as r²SCAN+rVV10.", "zero_point_term_to_add_eV": {"r²SCAN+rVV10": -0.02}}, {"quantity": "reverse barrier", "definition": "The energy of the saddle less that of the path's end.", "eV": {"r²SCAN+rVV10": 4.11, "HSE06-D3(BJ)": 4.43, "rev-vdW-DF2": 3.72, "RPBE": 3.7}, "agreement": "The slab's 3 methods with dispersion span 0.71 eV, or 17% of r²SCAN+rVV10's value.", "zero_point_term_to_add_eV": {"r²SCAN+rVV10": -0.07}}, {"quantity": "largest rise", "definition": "Each method's own largest rise from one state to a later one, between the reactants and the products, among the states that it calculated. In r²SCAN+rVV10 it's from the adsorbed complex to the saddle.", "eV": {"r²SCAN+rVV10": 1.84, "HSE06-D3(BJ)": 2.06, "rev-vdW-DF2": 1.76, "RPBE": 2.32}, "agreement": "The slab's 3 methods with dispersion span 0.30 eV, or 16% of r²SCAN+rVV10's value.", "zero_point_term_to_add_eV": {"r²SCAN+rVV10": -0.03}}, {"quantity": "adsorption energy", "definition": "The energy of the adsorbed complex less that of the reactants apart. It's negative where the gas binds, before it reacts. Only places near the reacting sites were searched.", "eV": {"r²SCAN+rVV10": -0.71, "HSE06-D3(BJ)": -0.76, "rev-vdW-DF2": -0.59, "RPBE": 0.29}, "agreement": "The slab's 3 methods with dispersion agree on the sign, and span 0.17 eV, or 24% of r²SCAN+rVV10's value. RPBE, without dispersion, has the opposite sign to r²SCAN+rVV10.", "zero_point_term_to_add_eV": {"r²SCAN+rVV10": 0.02}}, {"quantity": "reaction energy", "definition": "The energy of the path's end less that of the reactants apart. It's negative where the step releases energy. The product is the minimum in which this path ends, and may not be the lowest.", "eV": {"r²SCAN+rVV10": -2.97, "HSE06-D3(BJ)": -3.13, "rev-vdW-DF2": -2.54, "RPBE": -1.39}, "agreement": "The slab's 3 methods with dispersion agree on the sign, and span 0.59 eV, or 20% of r²SCAN+rVV10's value. RPBE, without dispersion, has the same sign as r²SCAN+rVV10.", "zero_point_term_to_add_eV": {"r²SCAN+rVV10": 0.05}}, {"quantity": "reaction energy to the lowest product found", "definition": "The energy of the same bond's splitting, to the lowest product of a separate search over sites and conformers, which a learned potential proposed and DFT relaxed. No path to that product was calculated. This case's series take this value. In it C109 is bonded to O107, F112, F111 and F110; I113 is bonded to Zr90 and Zr97. r²SCAN+rVV10 chose that product, and in RPBE the record's other one is lower.", "eV": {"r²SCAN+rVV10": -3.04, "HSE06-D3(BJ)": -3.18, "rev-vdW-DF2": -2.59, "RPBE": -1.32}, "agreement": "The slab's 3 methods with dispersion agree on the sign, and span 0.59 eV, or 19% of r²SCAN+rVV10's value. RPBE, without dispersion, has the same sign as r²SCAN+rVV10."}], "rate_constants": {"about": "log₁₀ of rates in s⁻¹ over one saddle at one site, by harmonic transition-state theory. Each takes its method's energies, and r²SCAN+rVV10's quantum vibrations of the atoms that the zero-point terms cover, with those under 50 cm⁻¹ raised to that. The spread is that of the methods with dispersion. It isn't the whole error, since tunnelling, other paths, anharmonic motion and the other atoms' entropy are left out. None is given where a barrier is too low for the theory, or from a molecule that the method binds by under 3kT. They haven't been checked against measurements, and aren't rates of growth or etching.", "tables": [{"of": "From the gas over the saddle. It's for a free site and an ideal gas at 1 Torr, and holds while adsorbed molecules mostly desorb again. None is given where they would mostly fill the site.", "rates": [{"celsius": 25, "log10_per_second": {"r²SCAN+rVV10": -19.1, "HSE06-D3(BJ)": null, "rev-vdW-DF2": -19.7, "RPBE": -39.0}}, {"celsius": 250, "log10_per_second": {"r²SCAN+rVV10": -10.5, "HSE06-D3(BJ)": -12.0, "rev-vdW-DF2": -10.9, "RPBE": -21.9}, "spread_in_decades": 1.5}, {"celsius": 600, "log10_per_second": {"r²SCAN+rVV10": -5.7, "HSE06-D3(BJ)": -6.7, "rev-vdW-DF2": -5.9, "RPBE": -12.5}, "spread_in_decades": 1.0}]}, {"of": "From the adsorbed complex over the saddle. The molecule can desorb instead, so this doesn't rank gases by how readily they react.", "rates": [{"celsius": 25, "log10_per_second": {"r²SCAN+rVV10": -18.3, "HSE06-D3(BJ)": -21.9, "rev-vdW-DF2": -17.0, "RPBE": null}, "spread_in_decades": 4.9}, {"celsius": 250, "log10_per_second": {"r²SCAN+rVV10": -5.1, "HSE06-D3(BJ)": -7.1, "rev-vdW-DF2": -4.3, "RPBE": null}, "spread_in_decades": 2.8}, {"celsius": 600, "log10_per_second": {"r²SCAN+rVV10": 2.0, "HSE06-D3(BJ)": 0.8, "rev-vdW-DF2": 2.4, "RPBE": null}, "spread_in_decades": 1.6}]}, {"of": "Backwards from the path's end over the saddle.", "rates": [{"celsius": 25, "log10_per_second": {"r²SCAN+rVV10": -55.9, "HSE06-D3(BJ)": -61.4, "rev-vdW-DF2": -49.4, "RPBE": -49.1}, "spread_in_decades": 12.0}, {"celsius": 250, "log10_per_second": {"r²SCAN+rVV10": -26.4, "HSE06-D3(BJ)": -29.5, "rev-vdW-DF2": -22.7, "RPBE": -22.5}, "spread_in_decades": 6.8}, {"celsius": 600, "log10_per_second": {"r²SCAN+rVV10": -10.7, "HSE06-D3(BJ)": -12.6, "rev-vdW-DF2": -8.5, "RPBE": -8.4}, "spread_in_decades": 4.1}]}]}, "states": {"about": "All of these are r²SCAN+rVV10's, unless a key names another method. An atom's number is its place in the cell, and a bonded neighbour is any atom within about 1.3 times the sum of the covalent radii, which at a saddle can be a mere contact. Energies count from the surface before the step, with any arriving gas far away. An imaginary wavenumber is from DFT's curvature along a direction that the optimiser's model gave, so its size is roughly a lower limit. Stiff vibrations are the harmonic ones above 1300 cm⁻¹, of the atoms around the reacting bonds alone. A slab's gap and edges are those of the whole thin slab at its k-points, surface states and underside included, so they aren't the material's own. Where a molecule has no bound empty level, its LUMO is a state of its box. The dipole is the whole cell's, and is positive where its positive end is on top. Bader's charges are from VASP's smooth valence density, in basins that critic2 found, and in tests lay up to 0.23 e from those of our DFT code (about 6% of Si's, and 10% of H's). ", "in_order": [{"state": "the surface before the step", "is": "a minimum", "bonded_neighbours_Å": {"Zr88": "O96 2.06, O101 2.11, O77 2.12, O67 2.12, O79 2.13, O86 2.15", "O106": "Zr82 1.98, Zr99 1.98"}, "bader_charges_e": {"Zr88": 2.64, "O106": -1.21}, "gap_eV": {"r²SCAN+rVV10": 4.16, "HSE06-D3(BJ)": 5.25}, "band_edges_from_the_vacuum_eV": {"r²SCAN+rVV10": {"highest_filled": -6.88, "lowest_empty": -2.72}, "HSE06-D3(BJ)": {"highest_filled": -7.57, "lowest_empty": -2.32}}, "dipole_e_Å": 0.0}, {"state": "the arriving gas", "is": "a molecule of CIF₃", "lengths_Å": {"I113–C109": 2.16}, "bonded_neighbours_Å": {"C109": "F111 1.33, F112 1.33, F110 1.33, I113 2.16", "I113": "C109 2.16"}, "bader_charges_e": {"C109": 1.85, "I113": 0.13}, "homo_lumo_gap_eV": {"r²SCAN+rVV10": 4.69, "HSE06-D3(BJ)": 5.58}}, {"state": "the adsorbed complex", "is": "a minimum off the path, the lowest that was found with the gas whole, which may lie at another site", "energy_eV": -0.71, "lengths_Å": {"I113–C109": 2.17, "I113–Zr88": 3.19, "F110–Zr93": 2.65}, "bonded_neighbours_Å": {"Zr88": "O96 2.07, O77 2.11, O79 2.12, O67 2.14, O86 2.16, O101 2.16, I113 3.19", "Zr93": "O72 2.03, O105 2.09, O86 2.11, O96 2.16, O81 2.23, O100 2.26, F110 2.65", "C109": "F112 1.32, F111 1.32, F110 1.36, I113 2.17", "F110": "C109 1.36, Zr93 2.65", "I113": "C109 2.17, Zr88 3.19"}, "bader_charges_e": {"Zr88": 2.62, "Zr93": 2.65, "C109": 1.82, "F110": -0.67, "I113": 0.18, "sum over the atoms from the gas": 0.02}, "gap_eV": {"r²SCAN+rVV10": 3.45, "HSE06-D3(BJ)": 4.54}, "dipole_e_Å": 0.25, "other_bonds_since_the_reactants": "Zr93–F110 formed"}, {"state": "the path's start", "is": "a minimum", "energy_eV": -0.59, "lengths_Å": {"I113–C109": 2.18, "Zr88–I113": 3.21, "O106–C109": 3.57}}, {"state": "the saddle", "is": "a saddle", "energy_eV": 1.14, "lengths_Å": {"I113–C109": 2.67, "Zr88–I113": 3.13, "O106–C109": 1.91}, "imaginary_wavenumber_per_cm": 295, "bonded_neighbours_Å": {"Zr88": "O96 2.09, O79 2.13, O77 2.13, O86 2.15, O101 2.16, O67 2.19, I113 3.13", "O106": "Zr82 2.07, Zr99 2.09", "C109": "F111 1.32, F112 1.35, F110 1.38", "I113": "Zr88 3.13"}, "bader_charges_e": {"Zr88": 2.62, "O106": -1.1, "C109": 1.98, "I113": -0.26, "sum over the atoms from the gas": -0.23}, "gap_eV": {"r²SCAN+rVV10": 2.05, "HSE06-D3(BJ)": 2.87}, "dipole_e_Å": -0.2, "other_bonds_since_the_reactants": "Zr99–F110 formed"}, {"state": "the path's end", "is": "a minimum", "energy_eV": -2.97, "lengths_Å": {"I113–C109": 4.87, "Zr88–I113": 2.98, "O106–C109": 1.29}, "stiff_vibrations_per_cm": [1380], "bonded_neighbours_Å": {"Zr88": "O96 2.09, O77 2.13, O79 2.16, O101 2.17, O86 2.20, O67 2.23, I113 2.98", "O106": "C109 1.29, Zr82 2.24, Zr99 2.31", "C109": "O106 1.29, F112 1.33, F111 1.34, F110 1.45", "I113": "Zr88 2.98, Zr98 3.38"}, "bader_charges_e": {"Zr88": 2.6, "O106": -1.33, "C109": 2.51, "I113": -0.62, "sum over the atoms from the gas": -0.08}, "gap_eV": {"r²SCAN+rVV10": 3.15, "HSE06-D3(BJ)": 3.96}, "dipole_e_Å": -0.38, "other_bonds_since_the_reactants": "Zr98–I113 and Zr99–F110 formed"}]}, "structures": {"about": "Positions in Å of the reacting groups and the atoms that hold them, with the vacuum along +z. The minima and saddles are r²SCAN+rVV10's. The slab is periodic in its plane, so two bonded atoms may be printed a cell apart.", "the path's start": "O67 1.65 5.68 11.30; O77 3.24 7.33 12.68; O79 2.47 3.76 12.88; Zr82 1.43 1.84 13.40; O86 0.88 7.56 13.71; Zr88 2.02 5.77 13.41; O96 0.06 5.22 13.74; Zr98 5.15 7.26 13.90; Zr99 -1.20 3.54 13.91; O101 3.98 5.36 14.26; O106 0.34 2.69 14.82; C109 0.39 4.91 17.62; F110 -0.64 5.15 16.79; F111 0.28 3.67 18.08; F112 0.31 5.76 18.64; I113 2.27 5.16 16.56", "the saddle": "O67 1.65 5.68 11.31; O77 3.21 7.33 12.69; O79 2.46 3.74 12.88; Zr82 1.48 1.79 13.33; O86 0.89 7.53 13.76; Zr88 2.03 5.74 13.46; O96 0.02 5.18 13.65; Zr98 5.14 7.26 13.89; Zr99 -1.26 3.57 13.87; O101 4.05 5.36 14.13; O106 0.39 2.72 14.83; C109 0.00 2.92 16.69; F110 -1.21 3.47 16.32; F111 -0.05 1.60 16.76; F112 0.09 3.29 17.99; I113 1.97 4.69 16.41", "the path's end": "O67 1.65 5.68 11.30; O77 3.27 7.34 12.69; O79 2.42 3.73 12.88; Zr82 1.57 1.75 13.22; O86 0.82 7.59 13.36; Zr88 2.06 5.78 13.49; O96 0.08 5.21 13.87; Zr98 5.08 7.27 13.98; Zr99 -1.32 3.64 13.85; O101 4.10 5.25 14.01; O106 0.48 2.68 14.94; C109 0.12 2.68 16.18; F110 -1.09 3.47 16.24; F111 -0.22 1.49 16.69; F112 0.96 3.26 17.02; I113 2.57 6.89 16.20"}, "run_times": ["search for the step's paths with the learned potential PET-MAD and D3(BJ) (113 atoms): 2,538 s on 16 vCPUs (AMD EPYC).", "starts for a second search with the learned potential PET-MAD and D3(BJ) (113 atoms): 546 s on 8 vCPUs (AMD EPYC).", "searches for saddles and their ends with a learned potential, and not DFT (113 atoms): 58 s on one shared H100.", "r²SCAN+rVV10 relaxation in VASP, with the learned potential PET-MAD choosing the steps (108 atoms): 798 s on 16 vCPUs (AMD EPYC).", "r²SCAN+rVV10 single point in VASP, after a rough start in RPBE, 11 runs (108 to 113 atoms): 264 to 3,174 s each on 32 vCPUs (AMD EPYC, Intel Xeon).", "r²SCAN+rVV10 relaxation of a molecule in VASP, with the learned potential PET-MAD choosing the steps (5 atoms): 181 s on 8 vCPUs (AMD EPYC).", "r²SCAN+rVV10 single point of a molecule in VASP, after a rough start in RPBE (5 atoms): 87 s on 8 vCPUs (Intel Xeon).", "r²SCAN+rVV10 search for saddles and their ends in VASP, with the learned potential PET-MAD choosing the steps (113 atoms): 5,214 s on 32 vCPUs (AMD EPYC).", "r²SCAN+rVV10 relaxation in VASP, with the learned potential PET-MAD choosing the steps, 7 runs (113 atoms): 434 to 1,795 s each on 32 vCPUs (AMD EPYC, Intel Xeon).", "rev-vdW-DF2 single point in VASP, after a rough start in RPBE, 5 runs (108 to 113 atoms): 307 to 763 s each on 16 vCPUs (AMD EPYC, Intel Xeon).", "RPBE single point in VASP, after a rough start in RPBE, 5 runs (108 to 113 atoms): 255 to 680 s each on 16 vCPUs (AMD EPYC, Intel Xeon).", "HSE06-D3(BJ) single point in VASP, after a rough start in RPBE, 5 runs (108 to 113 atoms): 632 to 5,577 s each on 32 vCPUs (AMD EPYC).", "rev-vdW-DF2 single point of a molecule in VASP, after a rough start in RPBE (5 atoms): 42 s on 8 vCPUs (AMD EPYC).", "RPBE single point of a molecule in VASP, after a rough start in RPBE (5 atoms): 22 s on 8 vCPUs (AMD EPYC).", "HSE06-D3(BJ) single point of a molecule in VASP, after a rough start in RPBE (5 atoms): 36 s on 8 vCPUs (AMD EPYC).", "r²SCAN+rVV10 force constants by finite differences in VASP, 4 runs (108 to 113 atoms): 5,556 to 9,794 s each on 32 vCPUs (AMD EPYC, Intel Xeon).", "r²SCAN+rVV10 force constants by finite differences in VASP (5 atoms): 777 s on 8 vCPUs (AMD EPYC)."]}